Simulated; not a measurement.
{"property": "how strain changes a hop's barrier", "host": "zinc-blende BAs", "formula": "BAs", "defect": "an interstitial vanadium", "symbol": "V_i", "method": "Plane-wave PAW DFT, in a supercell of 256 sites with one k-point away from Γ, Gaussian smearing of 0.01 eV and no symmetry, at 0 K and without vibrations, dispersion or spin–orbit coupling. The starts are the lowest form and the highest saddle of the lowest path for long-range travel that a search with elastic bands had found in r²SCAN, without strain and with an older build. r²SCAN relaxed the atoms to 0.005 eV/Å without strain, and to 0.01 at each strain of the series. The saddle, to twice those forces, came from a minimum-mode search that tested its curvature and order once but not its ends, and was mostly followed by relaxations across that mode and our own Newton steps along it. HSE06 and PBEsol each moved the atoms again, without strain. Each method has its own lattice and elastic constants, and its cutoff's middle is 450 eV in r²SCAN, 390 eV in HSE06 and 390 eV in PBEsol. Each relaxed cell was searched for lower electronic states, with an open shell's net spin held. A strained one starts from the unstrained structure and magnetic order, so another form may come lower under strain. Dipoles come from the stress less the perfect supercell's, averaged over the defect's own symmetry.", "known_error": "This kind missed its check against measurements. The main methods missed five measured migration volumes, all small, by 93% of their mean size on average. Only one was in a host with a gap, germanium, where r²SCAN has the right sign but over twice the size. No saddle's anisotropy was checked. A migration volume can depend on the supercell's size, mostly in oxides and Ge. In r²SCAN a larger supercell changed 13 of 77 migration volumes by over 10% and 0.5 Å³, with a median of 19% among those. Ten of them were among the 32 in oxides, and two among the five in Ge.", "definitions": "Strain and stress are positive in tension. The conventional cell's a lies along x and its b in the plane of x and y, and tensors are listed as xx, yy, zz, yz, xz and xy. The elastic dipole is minus the formation energy's slope in the strain, with the atoms' chemical potentials fixed. The relaxation volume is that energy's slope in the pressure, where 1 Å³ is 6.24 meV/GPa. It's the crystal's change of volume at a fixed number of sites. An atom's listed neighbours are only its nearest, and may leave out bonds that are over about a tenth longer. The barrier is the saddle's energy over the lowest form's, which needn't lie beside it, and leaves out the defect's formation. The migration dipole is the saddle's less the mean over the lowest form's orientations, and a positive migration volume means that pressure raises the barrier. Under biaxial strain the crystal is a film on the named plane with a free face, and under uniaxial stress a bar along the named direction with free sides, both by linear elasticity. Slopes are for the printed orientation under each equivalent plane or direction. The series takes at each sign the one that lowers the energy most, as if the defect could turn, and does so for the form and the saddle separately, so it gives the easiest copy of this hop, which needn't be enough for long-range travel. The barrier's slopes hold only while a strain splits the lowest form's orientations by less than kT.", "notes": ["By the search, a change of spin on the way could lower the barrier.", "This charge needn't be the stable one at a given Fermi level.", "At a biaxial strain of -2% in r²SCAN, the saddle may have changed its form, as an atom moved 0.41 Å and its energy is 33 meV lower than the stresses account for.", "At a biaxial strain of -1% in r²SCAN, the saddle may have changed its form, as an atom moved 0.33 Å and its energy is 40 meV lower than the stresses account for.", "At some strains the program doubted the state or energy of the saddle (changed_orbitals)."], "host_crystal": {"space_group": "F-43m", "a_b_c_Å": {"r²SCAN": [4.785, 4.785, 4.785], "HSE06": [4.771, 4.771, 4.771], "PBEsol": [4.768, 4.768, 4.768]}, "volume_per_atom_Å3": {"r²SCAN": 13.69, "HSE06": 13.58, "PBEsol": 13.55}, "bulk_modulus_GPa": {"r²SCAN": 140, "HSE06": 146, "PBEsol": 140}, "elastic_constants_in_r²SCAN_GPa": {"C11": 289, "C12": 66, "C44": 157}, "band_gap_eV": {"r²SCAN": 1.38, "HSE06": 1.82, "PBEsol": 1.08}, "gap_under_pressure_meV_per_GPa": {"r²SCAN": -7.0, "HSE06": -6.7, "PBEsol": -7.1}}, "lowest_form": {"charge": 0, "net_spin_μB": 1, "structure_in_r²SCAN": {"point_group_within_0.04_Å": "3m", "in_words": "One V lies between the sites, with 4 B at 2.09 to 2.21 Å and 6 As at 2.50 to 2.53 Å. The largest moments, in μB, are 0.58 on V.", "nearest_atoms_Å": ["V 0.00 0.00 0.00", "B 1.18 1.22 1.22", "B -1.22 1.22 -1.18", "B -1.22 -1.18 1.22", "B 1.27 -1.27 -1.27", "As 0.05 -0.05 -2.50", "As 0.05 -2.50 -0.05", "As 2.50 -0.05 -0.05", "As 0.01 -0.01 2.53", "As -2.53 -0.01 -0.01", "As 0.01 2.53 -0.01"]}, "Bader_charges_and_volumes_in_r²SCAN": "V +0.90 e and 9.5 Å³; the perfect host's As -0.21 e and 18.7 Å³; the perfect host's B +0.21 e and 8.7 Å³", "elastic_dipole_eV": {"r²SCAN": [11.0, 11.0, 11.0, 1.7, -1.7, -1.7], "HSE06": [10.9, 10.9, 10.9, 1.8, -1.8, -1.8], "PBEsol": [9.9, 9.9, 9.9, 1.2, -1.2, -1.2]}, "relaxation_volume_Å3": {"r²SCAN": 12.5, "HSE06": 12.0, "PBEsol": 11.3}}, "saddle": {"charge": 0, "net_spin_μB": 1, "structure_in_r²SCAN": {"point_group_within_0.04_Å": "1", "in_words": "One V lies between the sites, with 3 B at 2.09 to 2.31 Å, 3 As at 2.26 to 2.33 Å and 1 As at 2.74 Å. The host's other largest moves are As by 0.50 Å, As by 0.30 Å and As by 0.30 Å. The largest moments, in μB, are 1.24 on V and -0.12 on As.", "nearest_atoms_Å": ["V 0.00 0.00 0.00", "B -2.00 -0.18 0.56", "B 0.38 -0.50 -2.07", "As -0.71 -1.87 -1.04", "B 0.52 2.18 0.55", "As 1.92 1.08 -0.69", "As -0.76 1.06 1.93", "As 1.66 -1.43 1.64"]}, "Bader_charges_and_volumes_in_r²SCAN": "V +0.99 e and 9.8 Å³", "elastic_dipole_eV": {"r²SCAN": [18.2, 17.8, 17.5, 10.9, -1.4, 4.1], "HSE06": [18.1, 18.1, 17.9, 11.5, -1.6, 4.3], "PBEsol": [16.6, 16.7, 16.6, 7.4, 4.4, 7.4]}, "relaxation_volume_Å3": {"r²SCAN": 20.4, "HSE06": 19.8, "PBEsol": 18.9}}, "hop": {"largest_moves_between_its_ends": "V by (1.2, -1.2, 1.2) Å", "barrier_eV": {"r²SCAN": 3.01, "HSE06": 3.03, "PBEsol": 3.22}, "migration_dipole_eV": {"r²SCAN": [7.3, 6.9, 6.6, 10.9, -1.4, 4.1], "HSE06": [7.1, 7.1, 6.9, 11.5, -1.6, 4.3], "PBEsol": [6.7, 6.8, 6.7, 7.4, 4.4, 7.4]}, "migration_volume_Å3": {"r²SCAN": 7.9, "HSE06": 7.8, "PBEsol": 7.6}, "slopes_of_the_barrier": {"meV_per_%_of_biaxial_strain": {"(0 0 1)": {"r²SCAN": -111, "HSE06": -109, "PBEsol": -100}, "(0 1 0)": {"r²SCAN": -107, "HSE06": -107, "PBEsol": -98}, "(1 0 0)": {"r²SCAN": -101, "HSE06": -107, "PBEsol": -100}}, "meV_per_%_of_strain_under_uniaxial_stress": {"[1 1 0]": {"r²SCAN": -96, "HSE06": -98, "PBEsol": -124}, "[1 -1 0]": {"r²SCAN": -13, "HSE06": -9, "PBEsol": 27}, "[1 0 -1]": {"r²SCAN": -67, "HSE06": -68, "PBEsol": -4}, "[0 1 1]": {"r²SCAN": -160, "HSE06": -169, "PBEsol": -124}, "[0 1 -1]": {"r²SCAN": 61, "HSE06": 64, "PBEsol": 27}, "[1 0 1]": {"r²SCAN": -38, "HSE06": -36, "PBEsol": -93}}}, "classical_rates_with_an_assumed_prefactor_of_1e13_per_s": {"at_400_°C": {"log10_of_hops_per_s": {"r²SCAN": -9.6, "HSE06": -9.7, "PBEsol": -11.1}, "factor_at_1_GPa_of_pressure": {"r²SCAN": 0.43, "HSE06": 0.43, "PBEsol": 0.44}, "range_of_the_methods_in_decades": 1.5}}}, "agreement_of_the_methods": "Each of the defect's volumes and slopes has 3 methods. Of the 12 that aren't close to zero, they differ on the sign of 1 (the uniaxial slope for the barrier on [1 -1 0]), and their range is a median 16% of the largest size.", "series_in_r²SCAN": {"hydrostatic_pressure": {"volume_change_%": [-1.5, 0.0, 1.5], "pressure_GPa": [2.18, 0.0, -2.04], "lowest_form": {"change_in_formation_energy_meV": [168, 0, -161], "mean_distance_from_V_to_its_4_nearest_B_Å": [2.11, 2.119, 2.128]}, "saddle": {"change_in_formation_energy_meV": [272, 0, -264], "mean_distance_from_V_to_its_3_nearest_B_Å": [2.173, 2.187, 2.201]}, "barrier_eV": [3.118, 3.015, 2.911]}, "biaxial_strain_on_(0 0 1)_unless_another_is_named": {"strain_%": [-2.0, -1.0, 0.0, 1.0, 2.0], "stress_GPa": [-7.02, -3.38, 0.0, 3.12, 6.01], "volume_change_per_unit_strain": 1.54, "lowest_form": {"change_in_formation_energy_meV": [340, 169, 0, -168, -334], "mean_distance_from_V_to_its_4_nearest_B_Å": [2.101, 2.11, 2.119, 2.128, 2.137]}, "saddle": {"plane": ["(1 0 0)", "(1 0 0)", null, "(0 0 1)", "(0 0 1)"], "change_in_formation_energy_meV": [384, 216, 0, -288, -589], "mean_distance_from_V_to_its_3_nearest_B_Å": [2.183, 2.162, 2.187, 2.203, 2.221]}, "barrier_eV": [3.059, 3.062, 3.015, 2.894, 2.76]}, "uniaxial_stress_along_[1 1 0]_unless_another_is_named": {"strain_%": [-1.0, 0.0, 1.0], "stress_GPa": [-3.29, 0.0, 3.1], "volume_change_per_unit_strain": 0.76, "lowest_form": {"direction": ["[1 1 0]", null, "[1 -1 0]"], "change_in_formation_energy_meV": [62, 0, -108], "mean_distance_from_V_to_its_4_nearest_B_Å": [2.117, 2.119, 2.127]}, "saddle": {"direction": ["[0 1 -1]", null, "[0 1 1]"], "change_in_formation_energy_meV": [17, 0, -248], "mean_distance_from_V_to_its_3_nearest_B_Å": [2.188, 2.187, 2.204]}, "barrier_eV": [2.969, 3.015, 2.875]}}, "run_times": ["r²SCAN relaxation and search for lower states of the perfect supercell, in the DFT code (256 atoms): 276 s on 16 vCPUs (AMD EPYC).", "r²SCAN relaxation and search for lower states, in the DFT code (257 atoms): 829 s on 16 vCPUs (Intel Xeon Platinum 8488C).", "r²SCAN relaxations and searches for lower states under strain of the perfect supercell, in the DFT code, 7 runs (256 atoms): 374 to 1,316 s each on 16 vCPUs (AMD EPYC, Intel Xeon).", "r²SCAN relaxations and searches for lower states under strain, in the DFT code (257 atoms): 5,034 s on 16 vCPUs (Intel Xeon 6975P-C).", "r²SCAN saddle search and search for lower states, in the DFT code (257 atoms): 9,584 s on 16 vCPUs (Intel Xeon 6975P-C).", "r²SCAN saddle searches and searches for lower states under strain, in the DFT code (257 atoms): 24,549 s on 16 vCPUs (AMD EPYC).", "HSE06 relaxation and search for lower states of the perfect supercell, in the DFT code (256 atoms): 41 s on one H200.", "HSE06 relaxation and search for lower states, in the DFT code (257 atoms): 74 s on one H100.", "HSE06 saddle search and search for lower states, in the DFT code (257 atoms): 719 s on one H100.", "PBEsol relaxation and search for lower states of the perfect supercell, in the DFT code (256 atoms): 328 s on 16 vCPUs (AMD EPYC 9755).", "PBEsol relaxation and search for lower states, in the DFT code (257 atoms): 715 s on 16 vCPUs (AMD EPYC 9755).", "PBEsol saddle search and search for lower states, in the DFT code (257 atoms): 5,498 s on 16 vCPUs (Intel Xeon 6975P-C)."]}